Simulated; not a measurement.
{"material": "amorphous Al₀.₆Hf₀.₄O₁.₇ on GaN", "family": "amorphous insulators on GaN and silicon carbide", "design": {"channel": "GaN", "host": "Al", "guest": "Hf", "share": 0.4, "nitrogen": 0}, "what": "one cell of amorphous Al₀.₆Hf₀.₄O₁.₇", "formula": "Al24Hf16O68", "method": "Quenched from the melt with the learned potential PET-MAD, which also gave the vibrations, and relaxed with its cell in r²SCAN (our DFT code). The gap with vibrations is from one snapshot, so its difference from the gap at rest is noisy. A gap is at Γ. It passes over one filled level for every 20 anions, and up to as many empty ones that are spread over fewer than ten atoms. The optical permittivity is from r²SCAN in VASP.", "check_against_measurements": {"summary": "Barriers for holes were compared with 18 photoemission values from three groups, mostly of simple oxides on GaN. A change of insulator within one group's values was 0.63 eV off, against 1.03 eV for predicting no change, but among the metal oxides alone it was hardly better than predicting no change. Barriers for electrons failed the same check (1.6 eV off, no better than no change), and oxynitrides, the interface's own dipole and the other properties are unchecked.", "properties": {"barrier for holes": {"bar": "missed, with an error in a change of 0.63 eV, where 0.5 was allowed and predicting no change gives 1.03", "least_change_taken_as_resolved": "0.65 eV"}}, "failed": {"barrier for electrons": "an error in a change of 1.63 eV, against a bar of 0.50 and 1.60 for predicting no change"}}, "known_limit": "Against 12 measured cases on GaN and SiC, ten of this method's conduction edges were within about 0.8 eV, as often high as low. MgO's was about 3 eV too low, and that of an oxide of Al and Ti 1.5 eV too high. So a change in the barrier for electrons between insulators was no better than predicting none.", "caveats": ["By our own rule, a cell is partly crystallised if its cations' strongest Bragg peak is over half a perfect crystal's. Glassy ones have 0.15 to 0.4 of it, and some lie between.", "The hybrid's gaps of these glasses can miss those of real films by about 2 eV either way. Silica's is 9.9 eV against a measured 8.9 (Afanas'ev and Stesmans, 2000), and MgO's barriers on GaN are 2.3 eV for holes and 0.1 for electrons, against a measured 1.2 and 2.8 (Supardan and colleagues, 2019)."], "quench_ps": 13.8, "partly_crystallised": false, "density_g_cm3": 5.74, "optical_permittivity_zz": 3.235, "gap_ev": {"r2scan": 4.45, "hse06": 5.505, "dielectric_dependent_pbe0": 6.828, "dielectric_dependent_pbe0_with_vibrations": 6.838}, "cations": {"Al": {"anions_around": 4.417, "median_bond_angstrom": 1.805}, "Hf": {"anions_around": 6.375, "median_bond_angstrom": 2.114}}, "largest_force_left_ev_angstrom": 0.033, "structure_from_learned_potential": {"lattice_angstrom": [[10.988, 0.0, 0.0], [0.0, 10.988, 0.0], [0.0, 0.0, 10.988]], "sites_fractional": [["O", 0.5756, 0.9719, 0.0114], ["O", 0.814, 0.4426, 0.7057], ["Al", 0.2368, 0.4485, 0.2026], ["O", 0.7999, 0.7019, 0.8806], ["O", 0.788, 0.9302, 0.3009], ["O", 0.3734, 0.3782, 0.6375], ["O", 0.7437, 0.3449, 0.0847], ["O", 0.8336, 0.03, 0.9341], ["O", 0.3708, 0.1564, 0.9874], ["Al", 0.155, 0.5906, 0.5688], ["O", 0.0081, 0.6216, 0.0608], ["Hf", 0.8853, 0.7354, 0.7038], ["O", 0.2041, 0.6913, 0.4567], ["Hf", 0.1352, 0.6138, 0.8397], ["O", 0.8197, 0.8976, 0.7506], ["Hf", 0.8255, 0.9802, 0.4818], ["O", 0.6045, 0.4669, 0.5215], ["Hf", 0.4069, 0.6643, 0.8254], ["Hf", 0.7286, 0.4889, 0.3679], ["O", 0.133, 0.4432, 0.5154], ["O", 0.0313, 0.6391, 0.6574], ["O", 0.7604, 0.1476, 0.444], ["Hf", 0.7153, 0.8773, 0.9067], ["Al", 0.9928, 0.5963, 0.2187], ["Hf", 0.2001, 0.3579, 0.6771], ["Al", 0.3977, 0.9534, 0.3172], ["O", 0.1551, 0.9096, 0.01], ["O", 0.8886, 0.0842, 0.6189], ["Hf", 0.5737, 0.8596, 0.6594], ["O", 0.2044, 0.3601, 0.0674], ["Al", 0.1899, 0.9585, 0.1511], ["Al", 0.8867, 0.0455, 0.7789], ["Hf", 0.8441, 0.2868, 0.6142], ["Al", 0.0376, 0.3699, 0.3977], ["Al", 0.1432, 0.9, 0.8564], ["O", 0.929, 0.8331, 0.5422], ["O", 0.2329, 0.7743, 0.7865], ["O", 0.2446, 0.5556, 0.6974], ["O", 0.3678, 0.9468, 0.1555], ["Al", 0.0618, 0.1352, 0.286], ["O", 0.0172, 0.7704, 0.8602], ["O", 0.3301, 0.3223, 0.252], ["Hf", 0.6703, 0.1369, 0.2866], ["Al", 0.3038, 0.8743, 0.6692], ["O", 0.5309, 0.5371, 0.8045], ["O", 0.5759, 0.7649, 0.1634], ["O", 0.571, 0.7919, 0.8326], ["Al", 0.3862, 0.1122, 0.5712], ["Al", 0.4785, 0.8633, 0.0764], ["O", 0.7122, 0.6953, 0.6464], ["Al", 0.299, 0.721, 0.3317], ["O", 0.6628, 0.321, 0.3075], ["O", 0.6368, 0.2716, 0.6493], ["Al", 0.8688, 0.9656, 0.1598], ["O", 0.8652, 0.4976, 0.2327], ["O", 0.0808, 0.4393, 0.8262], ["O", 0.4371, 0.7968, 0.3629], ["O", 0.4292, 0.9622, 0.598], ["Hf", 0.7996, 0.2077, 0.9698], ["Al", 0.3051, 0.2199, 0.3756], ["O", 0.3221, 0.0623, 0.4038], ["O", 0.1955, 0.2435, 0.8423], ["O", 0.9629, 0.2999, 0.0191], ["O", 0.0195, 0.0271, 0.424], ["O", 0.6012, 0.5213, 0.2288], ["O", 0.1783, 0.913, 0.571], ["Al", 0.2982, 0.2332, 0.1124], ["Al", 0.5089, 0.3401, 0.5668], ["O", 0.6194, 0.2004, 0.9142], ["O", 0.963, 0.2656, 0.2695], ["O", 0.277, 0.9863, 0.7951], ["O", 0.88, 0.3975, 0.4608], ["O", 0.0972, 0.4789, 0.2735], ["Al", 0.8903, 0.3562, 0.1583], ["O", 0.6306, 0.0091, 0.7546], ["Al", 0.921, 0.7297, 0.9863], ["Al", 0.5252, 0.1249, 0.02], ["O", 0.4201, 0.7519, 0.6583], ["Al", 0.5955, 0.3651, 0.1588], ["O", 0.2804, 0.5784, 0.9332], ["Al", 0.5924, 0.1632, 0.7592], ["O", 0.241, 0.1725, 0.6109], ["O", 0.5405, 0.2034, 0.1564], ["O", 0.0454, 0.0099, 0.772], ["O", 0.2133, 0.8563, 0.2881], ["Hf", 0.6347, 0.812, 0.3318], ["O", 0.8431, 0.2092, 0.7943], ["O", 0.8349, 0.84, 0.0653], ["Hf", 0.4735, 0.5947, 0.1191], ["O", 0.7862, 0.1086, 0.1448], ["O", 0.2037, 0.1236, 0.1859], ["O", 0.668, 0.8922, 0.5048], ["O", 0.1444, 0.2383, 0.3921], ["Hf", 0.0844, 0.0801, 0.6005], ["O", 0.446, 0.2303, 0.4686], ["O", 0.0281, 0.2629, 0.6262], ["Al", 0.1031, 0.3336, 0.9421], ["O", 0.3204, 0.5925, 0.2284], ["O", 0.4262, 0.7341, 0.0005], ["Al", 0.3135, 0.1352, 0.8332], ["O", 0.5542, 0.9964, 0.309], ["O", 0.4768, 0.4284, 0.064], ["O", 0.4361, 0.1618, 0.7313], ["Hf", 0.6624, 0.5292, 0.6865], ["O", 0.9966, 0.723, 0.3104], ["O", 0.0196, 0.0005, 0.1963], ["Hf", 0.0756, 0.8358, 0.423], ["O", 0.7189, 0.6672, 0.3859]]}, "structure_after_r2scan": {"lattice_angstrom": [[10.798, 0.09, 0.013], [0.09, 11.059, -0.026], [0.013, -0.026, 11.124]], "sites_fractional": [["O", 0.5785, 0.972, 0.0153], ["O", 0.8126, 0.4488, 0.703], ["Al", 0.2393, 0.4468, 0.2035], ["O", 0.8035, 0.7068, 0.8825], ["O", 0.7914, 0.9229, 0.3003], ["O", 0.3728, 0.3739, 0.6329], ["O", 0.7389, 0.3385, 0.0887], ["O", 0.8374, 0.0318, 0.9305], ["O", 0.3666, 0.15, 0.9847], ["Al", 0.1568, 0.5862, 0.5647], ["O", 0.0081, 0.6226, 0.0679], ["Hf", 0.8867, 0.737, 0.7046], ["O", 0.2072, 0.6874, 0.4557], ["Hf", 0.1438, 0.6135, 0.835], ["O", 0.8182, 0.8981, 0.7496], ["Hf", 0.8248, 0.9834, 0.4763], ["O", 0.6006, 0.4648, 0.5176], ["Hf", 0.4176, 0.6784, 0.8285], ["Hf", 0.7218, 0.485, 0.3634], ["O", 0.1286, 0.4401, 0.5153], ["O", 0.0337, 0.6423, 0.6526], ["O", 0.7519, 0.1448, 0.4355], ["Hf", 0.7208, 0.8804, 0.91], ["Al", 0.9908, 0.5944, 0.2222], ["Hf", 0.1974, 0.3563, 0.6779], ["Al", 0.3915, 0.9507, 0.3193], ["O", 0.1572, 0.9148, 0.0072], ["O", 0.8845, 0.087, 0.6157], ["Hf", 0.5832, 0.8656, 0.6617], ["O", 0.2109, 0.3563, 0.0704], ["Al", 0.1902, 0.9612, 0.1491], ["Al", 0.8817, 0.0473, 0.774], ["Hf", 0.8436, 0.2917, 0.6171], ["Al", 0.0359, 0.3682, 0.3955], ["Al", 0.145, 0.901, 0.8551], ["O", 0.928, 0.8372, 0.5448], ["O", 0.2392, 0.7747, 0.7833], ["O", 0.2444, 0.5506, 0.6928], ["O", 0.3668, 0.9451, 0.1585], ["Al", 0.0637, 0.1351, 0.286], ["O", 0.0228, 0.7685, 0.8616], ["O", 0.3289, 0.3231, 0.2614], ["Hf", 0.6587, 0.1382, 0.2845], ["Al", 0.3087, 0.8743, 0.6673], ["O", 0.5377, 0.5439, 0.808], ["O", 0.579, 0.7637, 0.167], ["O", 0.5733, 0.8008, 0.8345], ["Al", 0.3883, 0.1118, 0.5728], ["Al", 0.4831, 0.8649, 0.0831], ["O", 0.7125, 0.6972, 0.6479], ["Al", 0.2988, 0.7194, 0.3297], ["O", 0.6464, 0.3206, 0.3058], ["O", 0.6377, 0.2729, 0.6491], ["Al", 0.8681, 0.9659, 0.1625], ["O", 0.8627, 0.4947, 0.2323], ["O", 0.0843, 0.4426, 0.8329], ["O", 0.4361, 0.7962, 0.3637], ["O", 0.4337, 0.9632, 0.5994], ["Hf", 0.8017, 0.2065, 0.9701], ["Al", 0.3036, 0.217, 0.3784], ["O", 0.3197, 0.0606, 0.4085], ["O", 0.1943, 0.2439, 0.8403], ["O", 0.9638, 0.3018, 0.018], ["O", 0.0191, 0.0243, 0.4221], ["O", 0.6011, 0.5216, 0.2201], ["O", 0.1804, 0.9106, 0.5706], ["Al", 0.3138, 0.2313, 0.1192], ["Al", 0.5097, 0.3373, 0.5624], ["O", 0.6176, 0.2022, 0.9169], ["O", 0.9624, 0.265, 0.2664], ["O", 0.2788, 0.9855, 0.7924], ["O", 0.876, 0.3923, 0.459], ["O", 0.0971, 0.476, 0.2756], ["Al", 0.8896, 0.3549, 0.1568], ["O", 0.635, 0.0166, 0.7553], ["Al", 0.926, 0.7299, 0.9878], ["Al", 0.5235, 0.1225, 0.0169], ["O", 0.431, 0.7538, 0.6583], ["Al", 0.5869, 0.3649, 0.1579], ["O", 0.2906, 0.5847, 0.9305], ["Al", 0.5941, 0.1689, 0.7617], ["O", 0.2399, 0.1708, 0.6117], ["O", 0.5187, 0.204, 0.1532], ["O", 0.0434, 0.0076, 0.7674], ["O", 0.2114, 0.8563, 0.2888], ["Hf", 0.6351, 0.8103, 0.3339], ["O", 0.8372, 0.2106, 0.7942], ["O", 0.8401, 0.844, 0.0643], ["Hf", 0.4708, 0.5956, 0.113], ["O", 0.7775, 0.1042, 0.144], ["O", 0.2105, 0.1249, 0.1911], ["O", 0.6695, 0.8922, 0.5032], ["O", 0.1399, 0.2343, 0.3971], ["Hf", 0.0844, 0.0774, 0.5982], ["O", 0.4497, 0.2242, 0.4681], ["O", 0.027, 0.2622, 0.6315], ["Al", 0.1089, 0.3349, 0.9455], ["O", 0.319, 0.5931, 0.2257], ["O", 0.4306, 0.7411, 0.0027], ["Al", 0.3126, 0.1334, 0.8326], ["O", 0.5506, 0.9949, 0.3079], ["O", 0.4657, 0.4269, 0.0665], ["O", 0.436, 0.1627, 0.7322], ["Hf", 0.6575, 0.5329, 0.679], ["O", 0.9951, 0.7178, 0.317], ["O", 0.0208, 0.005, 0.194], ["Hf", 0.075, 0.8314, 0.4269], ["O", 0.7098, 0.6603, 0.3894]]}, "run_times": ["r²SCAN and HSE06 on the channel's crystal in our DFT code (4 atoms): 11 s on 16 vCPUs (Intel Xeon).", "melt, quench and vibrations of the glass with PET-MAD, 6 runs (108 atoms): 1,012 to 2,528 s each on 4 vCPUs (AMD EPYC, Intel Xeon).", "r²SCAN relaxation of the glass in our DFT code, 6 runs (108 atoms): 90 to 277 s each on 16 vCPUs (AMD EPYC, Intel Xeon).", "levels of the glass in our DFT code, once with HSE06 and twice with dielectric-dependent PBE0, 6 runs (108 atoms): 257 to 540 s each on 16 vCPUs (AMD EPYC, Intel Xeon).", "melt and quench of the insulator on the channel with PET-MAD, 10 runs (293 atoms): 744 to 1,775 s each on 16 vCPUs (AMD EPYC, Intel Xeon).", "r²SCAN relaxation of the stack in our DFT code, 10 runs (383 atoms): 344 to 1,208 s each on 16 vCPUs (AMD EPYC, Intel Xeon)."]}